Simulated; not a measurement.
{"formula": "CsKMg2P2", "space_group": "P4mm", "property": "effective masses", "method": {"name": "r²SCAN+rVV10 without spin–orbit coupling or phonons, as the bare bands' conductivity masses, averaged over each edge's carriers at 300 K", "program": "The DFT code and BoltzTraP2 26.3.1", "known_error": "In our tests against HSE06 with spin–orbit coupling, r²SCAN's mean masses were 8% off for the electrons of 12 semiconductors and 13% off for the holes of nine, which were mostly too light."}, "notes": ["A carrier's mass is the harmonic mean over directions.", "The distance to the next band is the least at one k-point, among the states within 0.1 eV of the edge.", "Spin–orbit coupling splits a degenerate valence top, and can make the holes' density-of-states mass lighter.", "The remaining notes are on the crystal's structure and ground state.", "The gap in r²SCAN+rVV10 is typically 20 to 30% too narrow, by our tests."], "values": {"electron_mass_mₑ": 0.31, "electron_masses_by_direction_mₑ": {"in the ab plane": 0.29, "along c": 0.37}, "electron_density_of_states_mass_mₑ": 0.31, "effective_density_of_conduction_states_at_300_K_per_cm3": 4.4e+18, "conduction_bottom_at": "Γ", "distance_to_the_next_conduction_band_eV": 0.01, "hole_mass_mₑ": 0.95, "hole_masses_by_direction_mₑ": {"in the ab plane": 0.68, "along c": 4.6}, "hole_density_of_states_mass_mₑ": 2.4, "effective_density_of_valence_states_at_300_K_per_cm3": 9.1e+19, "valence_top_at": "Z", "distance_to_the_next_valence_band_eV": 0.0}, "structure": {"cell": {"a": 4.46, "c": 8.117}, "sites": [["Cs", "1a", 0, 0, 0], ["K", "1b", 0.5, 0.5, 0.2922], ["Mg", "2c", 0.5, 0, 0.6261], ["P", "1a", 0, 0, 0.4525], ["P", "1b", 0.5, 0.5, 0.7949]], "relaxed_in": "r²SCAN+rVV10", "starting_structure": "a calculated one from the Open Quantum Materials Database"}, "ground_state": {"method": "r²SCAN+rVV10", "program": "dft", "energy_above_hull_meV_per_atom": 16, "magnetic_order": "none"}, "notes_on_the_results": {"notes": ["Two bands meet at the valence top, to within 5 meV."]}, "run_times": {"this_property": ["r²SCAN+rVV10 single point with band energies (6 atoms, 75 k-points, bands at 45 k-points): 10 s on 4 vCPUs (Intel Xeon).", "r²SCAN+rVV10 single point with band energies, 5 runs (6 atoms, 75 k-points): from 9 s (bands at 191 k-points) to 20 s (bands at 320 k-points) on 16 vCPUs (Intel Xeon), summing to 61 s.", "BoltzTraP2, band interpolation and Boltzmann transport (6 atoms, 5 bands, 670 irreducible k-points): 35 s on 4 vCPUs (AMD EPYC).", "Together these used 19 vCPU-minutes."]}}